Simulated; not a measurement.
{"title": "Infrared bands before and after a step. First ligand exchange, on zinc-blende ZnS(110), with one H₂S for each top Zn, a third of them split into SH and H: SiMe₃(NMe₂) binds at S–H and loses NMe₂ as HNMe₂", "sort": "first ligand exchange", "process": "Steps of this sort occur in an inhibitor's adsorption for area-selective deposition. These molecules and this surface are one of many combinations that were calculated for comparison, and need not be a working process.", "equation": "S–H* + SiMe₃(NMe₂) → S–SiMe₃* + HNMe₂", "notation": "A star marks what is bound to the surface. Me is methyl and NMe₂ is dimethylamido.", "surface": "zinc-blende ZnS(110), with one H₂S for each top Zn, a third of them split into SH and H", "molecules": ["SiMe₃(NMe₂), (dimethylamino)trimethylsilane (DMATMS)", "HNMe₂, dimethylamine"], "series": [{"series": "on several surfaces: SiMe₃(NMe₂) binds at X–H and loses NMe₂ as HNMe₂", "what_changes": "the surface", "here": "zinc-blende ZnS(110), with one H₂S for each top Zn, a third of them split into SH and H"}], "method": {"structures": "The slab was cut from the bulk crystal, with 5 atomic layers and a bare, relaxed back. The lowest 2 are held. The top's arrangement is the lowest in DFT of several that annealing with the learned potential PET-MAD-S proposed. The cell has r²SCAN+rVV10's own lattice constants. Its whole H₂S molecules would probably leave at the temperatures of deposition. A learned potential (or in a few steps a rule) proposed the step's product, and r²SCAN+rVV10 in our DFT code relaxed it and the surface before the step. Lower forms may exist. The periodic cell is 11.39 by 10.74 Å at 90°, with about 10 Å of vacuum along z. For this record each method relaxed all but the 24 held atoms again, in that same cell, by our quasi-Newton optimiser on VASP's forces, to 0.015 eV/Å unless a doubt says otherwise.", "dft": "Plane-wave PAW DFT in VASP 6.6.1, with a cutoff of 520 eV, a 2×2 mesh of k-points shifted from Γ by 0.5 and 0.5 of a step, Gaussian smearing of 0.01 eV, a dipole correction, and no spin unless a note says so. A value is r²SCAN+rVV10's unless it names another method.", "vibrations": "Each method's force constants are from central differences of its forces, at ±0.03 Å, or ±0.015 Å for an H on C, N, O, F or another H. Only the atoms whose positions are listed move: the added and the reacting groups, some other groups whose bond to H the step stretches, shortens or turns, and some of the atoms that hold them. The others are held in place, and atoms that a translation of the slab relates share their constants.", "bands": "A band gathers nearby modes with one assignment, and gives their summed intensity and their mean wavenumber, weighted by the intensities of r²SCAN+rVV10's modes. Another method's modes, and those with every moving H replaced by D, are matched by overlap, and left out where that is poor. Modes under 300 cm⁻¹ aren't given, nor the slab's own, nor most that are dark because like groups move out of phase. A band's coupling is the kinetic energy that the held neighbours would have as free masses, as a share of its own. It's stated from 4%, where the band is less sure, and the band is left out from 8%, or from 30% for a ligand's own motion. Some that are given still lie among the slab's own phonons, and would mix with them.", "assignments": "Our code makes the assignments, by each bond's share of the potential energy and the bends' kinetic energies. Shares are rough for bends, and for bonds in a ring or a bridge, so a name with a share under half is unsure too. “On” lists a group's bonded neighbours, and a dash says nothing of a bond's order. Symmetric and antisymmetric compare a bridge's bonds to like atoms, and otherwise the like bonds of the atom that is named first. A group is called hydrogen-bonded if its H points towards a C, N, O or F within 2.2 Å, and weakly so within 2.6 Å. Those limits are 2.3 and 2.9 Å for a heavier chalcogen or halogen, and 1.8 and 2.05 Å for a hydride. A force constant is the Cartesian one between the bond's two atoms, along the bond, and not a valence one.", "intensities": "An intensity is the usual double-harmonic one, per mole of cells, for only the named directions of the field. The normal one is from the slope of the whole cell's dipole, so it includes the slab's screening, and is that for a field in the vacuum. That slope is found from the forces in fields of ±0.1 V/Å. The in-plane one sums both directions, from PBEsol's Born charges by perturbation theory, with no dipole correction. These are rough on so few k-points, and what their sum misses zero by is taken off the slab's own heavy atoms. ", "anharmonicity": "“With anharmonicity” is an estimate for stretches of H, which takes each bond as a Morse oscillator whose exponent is from DFT's forces at ±0.06 Å, with one exponent for all of a carbon's H. It's rough for hydrogen-bonded groups."}, "known_errors": ["Against 31 measured bands of groups on semiconductors, r²SCAN+rVV10's wavenumbers (with anharmonicity for stretches of H, and otherwise harmonic) are a median 0.6% off, or 12 cm⁻¹, with 12 too high. 30 are within 6%, and the worst is 7% off. Of 23 differences of 20 cm⁻¹ or more between like bands, 23 have the right sign, and their median error is 30%. That passed our marks, which were a median of 2.5%, nine in ten within 6%, four signs in five, and differences to 50%.", "Intensities weren't checked on surfaces. In 21 measured bands of 8 small gases, r²SCAN+rVV10's are a median 18% off, and lie between 0.7 and 1.6 times the measured ones, which are themselves unsure by 10 to 20%.", "The former's intensities of over 10 km/mol changed by a median of under 1% (at most 87%).", "The former's intensities of over 10 km/mol changed by a median 3% (at most 25%).", "Wavenumbers are unscaled, and are for this one structure at rest, with its periodic images moving in phase. Overtones, Fermi resonances, line widths, temperature, other conformers and sites, and coupling to groups that are held are all left out."], "before_the_step": {"moving_atoms": "Zn₃H₆S₃", "modes_given": "15 of 36", "bands": [{"assignment": "less bonded S–H stretch of hydrogen-bonded SH₂ on Zn", "at": "S67", "modes": 1, "harmonic_per_cm": {"r²SCAN+rVV10": 2447, "rev-vdW-DF2": 2347, "PBEsol": 2235}, "with_anharmonicity_per_cm": 2306, "harmonic_with_D_per_cm": 1757, "normal_intensity_km_per_mol": {"r²SCAN+rVV10": 0.3, "rev-vdW-DF2": 0.3, "PBEsol": 6.4}, "bond_Å": {"r²SCAN+rVV10": 1.362, "rev-vdW-DF2": 1.377, "PBEsol": 1.391}, "force_constant_eV_per_Å2": 21.3, "hydrogen_bond": "2.56 Å from H to S"}, {"assignment": "S–H stretch of weakly hydrogen-bonded SH₂ on Zn", "at": "S71", "modes": 1, "harmonic_per_cm": {"r²SCAN+rVV10": 2445, "rev-vdW-DF2": 2323, "PBEsol": 2245}, "with_anharmonicity_per_cm": 2300, "harmonic_with_D_per_cm": 1756, "bond_Å": {"r²SCAN+rVV10": 1.36, "rev-vdW-DF2": 1.377, "PBEsol": 1.388}, "force_constant_eV_per_Å2": 21.7, "hydrogen_bond": "2.47 Å from H to S"}, {"assignment": "S–H stretch of weakly hydrogen-bonded SH₂ on Zn", "at": "S65", "modes": 1, "harmonic_per_cm": {"r²SCAN+rVV10": 2395, "rev-vdW-DF2": 2286, "PBEsol": 2211}, "with_anharmonicity_per_cm": 2240, "harmonic_with_D_per_cm": 1721, "bond_Å": {"r²SCAN+rVV10": 1.364, "rev-vdW-DF2": 1.38, "PBEsol": 1.391}, "force_constant_eV_per_Å2": 20.9, "hydrogen_bond": "2.41 Å from H to S"}, {"assignment": "S–H stretch of weakly hydrogen-bonded SH₂ on Zn", "at": "S65 S71", "modes": 2, "harmonic_per_cm": {"r²SCAN+rVV10": 2310, "rev-vdW-DF2": 2232, "PBEsol": 2179}, "range_per_cm": [2295, 2329], "with_anharmonicity_per_cm": 2137, "harmonic_with_D_per_cm": 1661, "normal_intensity_km_per_mol": {"r²SCAN+rVV10": 0.5, "rev-vdW-DF2": 1.3, "PBEsol": 10}, "bond_Å": {"r²SCAN+rVV10": 1.37, "rev-vdW-DF2": 1.384, "PBEsol": 1.392}, "force_constant_eV_per_Å2": 19.8, "hydrogen_bond": "2.41 Å from H to S"}, {"assignment": "S–H stretch of hydrogen-bonded SH₂ on Zn", "at": "S67", "modes": 1, "harmonic_per_cm": {"r²SCAN+rVV10": 2242, "rev-vdW-DF2": 2151, "PBEsol": 2056}, "with_anharmonicity_per_cm": 2059, "harmonic_with_D_per_cm": 1612, "bond_Å": {"r²SCAN+rVV10": 1.375, "rev-vdW-DF2": 1.391, "PBEsol": 1.404}, "force_constant_eV_per_Å2": 18.5, "hydrogen_bond": "2.25 Å from H to S"}, {"assignment": "scissor of SH₂ on Zn", "at": "S65 S67 S71", "modes": 3, "harmonic_per_cm": {"r²SCAN+rVV10": 1165, "rev-vdW-DF2": 1130, "PBEsol": 1099}, "range_per_cm": [1158, 1176], "harmonic_with_D_per_cm": 835}, {"assignment": "wag of SH₂ on Zn", "at": "S67", "share_percent": 63, "mixed_with": "rock of SH₂ on Zn (36%)", "modes": 1, "harmonic_per_cm": {"r²SCAN+rVV10": 623, "rev-vdW-DF2": 616, "PBEsol": 653}, "harmonic_with_D_per_cm": 448, "normal_intensity_km_per_mol": {"r²SCAN+rVV10": 0.0, "rev-vdW-DF2": 0.0, "PBEsol": 0.0}}, {"assignment": "rock of SH₂ on Zn", "at": "S65 S67 S71", "mixed_with": "wag of SH₂ on Zn (16%)", "modes": 3, "harmonic_per_cm": {"r²SCAN+rVV10": 603, "rev-vdW-DF2": 593, "PBEsol": 631}, "range_per_cm": [584, 610], "harmonic_with_D_per_cm": 430}, {"assignment": "wag of SH₂ on Zn", "at": "S65 S71", "modes": 2, "harmonic_per_cm": {"r²SCAN+rVV10": 521, "rev-vdW-DF2": 521, "PBEsol": 552}, "range_per_cm": [520, 526], "harmonic_with_D_per_cm": 378}], "strongest_left_out_for_their_coupling": ["torsion of SH₂ on Zn"], "agreement": "rev-vdW-DF2's wavenumbers lie a mean 3.0% below r²SCAN+rVV10's, and it agrees on the order of 10 of 10 pairs of bands 20 to 200 cm⁻¹ apart. PBEsol's wavenumbers lie a mean 3.2% below r²SCAN+rVV10's, and it agrees on the order of 10 of 10 pairs of bands 20 to 200 cm⁻¹ apart.", "positions_Å": "Zn51 7.65 10.58 12.43; Zn52 7.66 5.32 12.43; Zn54 11.34 5.19 12.44; S65 7.71 11.91 14.49; H66 6.39 12.27 14.42; S67 7.40 6.69 14.42; H68 6.88 7.78 13.76; S71 11.31 6.51 14.50; H72 10.85 7.67 13.95; H74 6.14 6.28 14.73; H75 8.20 13.05 13.93; H76 12.64 6.85 14.47"}, "after_the_step": {"moving_atoms": "Zn₃SiC₃H₁₄S₃", "modes_given": "41 of 72", "bands": [{"assignment": "antisymmetric C–H stretch of CH₃ on Si", "at": "C80 C84 C88", "modes": 6, "harmonic_per_cm": {"r²SCAN+rVV10": 3102, "rev-vdW-DF2": 3014, "PBEsol": 3040}, "range_per_cm": [3094, 3114], "with_anharmonicity_per_cm": 2974, "harmonic_with_D_per_cm": 2294, "normal_intensity_km_per_mol": {"r²SCAN+rVV10": 3.3, "rev-vdW-DF2": 3.8, "PBEsol": 2.0}, "in_plane_intensity_km_per_mol": {"PBEsol": 5.0}, "bond_Å": {"r²SCAN+rVV10": 1.093, "rev-vdW-DF2": 1.102, "PBEsol": 1.104}, "force_constant_eV_per_Å2": 30.2}, {"assignment": "symmetric C–H stretch of CH₃ on Si", "at": "C80 C84 C88", "modes": 3, "harmonic_per_cm": {"r²SCAN+rVV10": 3012, "rev-vdW-DF2": 2933, "PBEsol": 2945}, "with_anharmonicity_per_cm": 2885, "harmonic_with_D_per_cm": 2164, "normal_intensity_km_per_mol": {"r²SCAN+rVV10": 8.9, "rev-vdW-DF2": 8.5, "PBEsol": 7.1}, "in_plane_intensity_km_per_mol": {"PBEsol": 4.1}, "bond_Å": {"r²SCAN+rVV10": 1.094, "rev-vdW-DF2": 1.103, "PBEsol": 1.104}, "force_constant_eV_per_Å2": 30.1}, {"assignment": "S–H stretch of weakly hydrogen-bonded SH on Si and Zn", "at": "S71", "modes": 1, "harmonic_per_cm": {"r²SCAN+rVV10": 2604, "rev-vdW-DF2": 2477, "PBEsol": 2395}, "with_anharmonicity_per_cm": 2492, "harmonic_with_D_per_cm": 1870, "bond_Å": {"r²SCAN+rVV10": 1.349, "rev-vdW-DF2": 1.365, "PBEsol": 1.375}, "force_constant_eV_per_Å2": 24.0, "hydrogen_bond": "2.90 Å from H to S"}, {"assignment": "less bonded S–H stretch of hydrogen-bonded SH₂ on Zn", "at": "S65", "modes": 1, "harmonic_per_cm": {"r²SCAN+rVV10": 2500, "rev-vdW-DF2": 2378, "PBEsol": 2369}, "with_anharmonicity_per_cm": 2367, "harmonic_with_D_per_cm": 1796, "bond_Å": {"r²SCAN+rVV10": 1.356, "rev-vdW-DF2": 1.372, "PBEsol": 1.376}, "force_constant_eV_per_Å2": 22.5, "hydrogen_bond": "2.53 Å from H to S"}, {"assignment": "less bonded S–H stretch of hydrogen-bonded SH₂ on Zn", "at": "S67", "modes": 1, "harmonic_per_cm": {"r²SCAN+rVV10": 2377, "rev-vdW-DF2": 2263, "PBEsol": 2285}, "with_anharmonicity_per_cm": 2217, "harmonic_with_D_per_cm": 1707, "bond_Å": {"r²SCAN+rVV10": 1.365, "rev-vdW-DF2": 1.382, "PBEsol": 1.383}, "force_constant_eV_per_Å2": 20.2, "hydrogen_bond": "2.34 Å from H to S"}, {"assignment": "S–H stretch of hydrogen-bonded SH₂ on Zn", "at": "S65", "modes": 1, "harmonic_per_cm": {"r²SCAN+rVV10": 2072, "rev-vdW-DF2": 2024, "PBEsol": 1803}, "with_anharmonicity_per_cm": 1856, "harmonic_with_D_per_cm": 1492, "normal_intensity_km_per_mol": {"r²SCAN+rVV10": 0.1, "rev-vdW-DF2": 0.0, "PBEsol": 0.0}, "bond_Å": {"r²SCAN+rVV10": 1.391, "rev-vdW-DF2": 1.403, "PBEsol": 1.432}, "force_constant_eV_per_Å2": 16.5, "hydrogen_bond": "2.26 Å from H to S"}, {"assignment": "S–H stretch of hydrogen-bonded SH₂ on Zn", "at": "S67", "modes": 1, "harmonic_per_cm": {"r²SCAN+rVV10": 1839, "rev-vdW-DF2": 1790, "PBEsol": 1244}, "with_anharmonicity_per_cm": 1570, "harmonic_with_D_per_cm": 1323, "normal_intensity_km_per_mol": {"r²SCAN+rVV10": 0.8, "rev-vdW-DF2": 1.0, "PBEsol": 0.4}, "bond_Å": {"r²SCAN+rVV10": 1.417, "rev-vdW-DF2": 1.43, "PBEsol": 1.518}, "force_constant_eV_per_Å2": 12.8, "hydrogen_bond": "2.11 Å from H to S"}, {"assignment": "antisymmetric deformation of CH₃ on Si", "at": "C80 C84 C88", "modes": 6, "harmonic_per_cm": {"r²SCAN+rVV10": 1434, "rev-vdW-DF2": 1400, "PBEsol": 1373}, "range_per_cm": [1416, 1452], "by_field_per_cm": {"normal": 1439, "in_plane": 1434}, "harmonic_with_D_per_cm": 1036, "normal_intensity_km_per_mol": {"r²SCAN+rVV10": 7.7, "rev-vdW-DF2": 7.7, "PBEsol": 7.9}, "in_plane_intensity_km_per_mol": {"PBEsol": 25}}, {"assignment": "umbrella of CH₃ on Si", "at": "C80 C84 C88", "modes": 3, "harmonic_per_cm": {"r²SCAN+rVV10": 1263, "rev-vdW-DF2": 1237, "PBEsol": 1209}, "range_per_cm": [1259, 1272], "by_field_per_cm": {"normal": 1267, "in_plane": 1262}, "harmonic_with_D_per_cm": 1005, "normal_intensity_km_per_mol": {"r²SCAN+rVV10": 12, "rev-vdW-DF2": 8.7, "PBEsol": 9.7}, "in_plane_intensity_km_per_mol": {"PBEsol": 46}}, {"assignment": "scissor of SH₂ on Zn", "at": "S65", "modes": 1, "harmonic_per_cm": {"r²SCAN+rVV10": 1176, "rev-vdW-DF2": 1138, "PBEsol": 1110}, "harmonic_with_D_per_cm": 840, "normal_intensity_km_per_mol": {"r²SCAN+rVV10": 0.3, "rev-vdW-DF2": 0.4, "PBEsol": 0.4}}, {"assignment": "scissor of SH₂ on Zn", "at": "S67", "modes": 1, "harmonic_per_cm": {"r²SCAN+rVV10": 1134, "rev-vdW-DF2": 1099, "PBEsol": 995}, "harmonic_with_D_per_cm": 816, "normal_intensity_km_per_mol": {"r²SCAN+rVV10": 0.2, "rev-vdW-DF2": 0.2, "PBEsol": 0.0}}, {"assignment": "rock of CH₃ on Si", "at": "C80 C84 C88", "modes": 3, "harmonic_per_cm": {"r²SCAN+rVV10": 858, "rev-vdW-DF2": 842, "PBEsol": 831}, "range_per_cm": [850, 869], "harmonic_with_D_per_cm": 724, "normal_intensity_km_per_mol": {"r²SCAN+rVV10": 85, "rev-vdW-DF2": 76, "PBEsol": 84}}, {"assignment": "rock of CH₃ on Si", "at": "C80 C84 C88", "share_percent": 54, "mixed_with": "antisymmetric Si–C stretch of CH₃ on Si (30%)", "modes": 2, "harmonic_per_cm": {"r²SCAN+rVV10": 775, "rev-vdW-DF2": 758, "PBEsol": 751}, "range_per_cm": [760, 786], "by_field_per_cm": {"normal": 764, "in_plane": 776}, "harmonic_with_D_per_cm": 631, "normal_intensity_km_per_mol": {"r²SCAN+rVV10": 5.3, "rev-vdW-DF2": 3.6, "PBEsol": 1.9}, "in_plane_intensity_km_per_mol": {"PBEsol": 35}}, {"assignment": "wag of SH₂ on Zn", "at": "S67", "share_percent": 60, "mixed_with": "rock of SH₂ on Zn (37%)", "modes": 1, "harmonic_per_cm": {"r²SCAN+rVV10": 724, "rev-vdW-DF2": 714, "PBEsol": 807}, "harmonic_with_D_per_cm": 519, "normal_intensity_km_per_mol": {"r²SCAN+rVV10": 0.3, "rev-vdW-DF2": 0.2, "PBEsol": 0.3}}, {"assignment": "antisymmetric Si–C stretch of CH₃ on Si", "at": "C84", "share_percent": 58, "mixed_with": "rock of CH₃ on Si (26%)", "modes": 1, "harmonic_per_cm": {"r²SCAN+rVV10": 705, "rev-vdW-DF2": 690, "PBEsol": 690}, "harmonic_with_D_per_cm": 569, "normal_intensity_km_per_mol": {"r²SCAN+rVV10": 0.0, "rev-vdW-DF2": 0.0, "PBEsol": 0.2}, "in_plane_intensity_km_per_mol": {"PBEsol": 62}, "bond_Å": {"r²SCAN+rVV10": 1.855, "rev-vdW-DF2": 1.868, "PBEsol": 1.861}, "force_constant_eV_per_Å2": 15.3}, {"assignment": "rock of CH₃ on Si", "at": "C80 C84 C88", "share_percent": 75, "mixed_with": "antisymmetric Si–C stretch of CH₃ on Si (22%)", "modes": 2, "harmonic_per_cm": {"r²SCAN+rVV10": 689, "rev-vdW-DF2": 678, "PBEsol": 668}, "range_per_cm": [680, 692], "harmonic_with_D_per_cm": 537, "normal_intensity_km_per_mol": {"r²SCAN+rVV10": 0.1, "rev-vdW-DF2": 0.2, "PBEsol": 0.0}, "in_plane_intensity_km_per_mol": {"PBEsol": 4.7}}, {"assignment": "bend of SH on Si and Zn", "at": "S71", "share_percent": 64, "mixed_with": "rock of CH₃ on Si (34%)", "modes": 1, "harmonic_per_cm": {"r²SCAN+rVV10": 661, "rev-vdW-DF2": 648, "PBEsol": 647}, "harmonic_with_D_per_cm": 488, "normal_intensity_km_per_mol": {"r²SCAN+rVV10": 0.7, "rev-vdW-DF2": 1.0, "PBEsol": 0.9}}, {"assignment": "symmetric Si–C stretch of CH₃ on Si", "at": "C80 C84 C88", "modes": 1, "harmonic_per_cm": {"r²SCAN+rVV10": 628, "rev-vdW-DF2": 611, "PBEsol": 618}, "harmonic_with_D_per_cm": 558, "normal_intensity_km_per_mol": {"r²SCAN+rVV10": 7.3, "rev-vdW-DF2": 7.1, "PBEsol": 6.4}, "in_plane_intensity_km_per_mol": {"PBEsol": 2.1}, "bond_Å": {"r²SCAN+rVV10": 1.858, "rev-vdW-DF2": 1.87, "PBEsol": 1.862}, "force_constant_eV_per_Å2": 15.2}, {"assignment": "rock of SH₂ on Zn", "at": "S65 S67", "share_percent": 63, "mixed_with": "wag of SH₂ on Zn (35%)", "modes": 2, "harmonic_per_cm": {"r²SCAN+rVV10": 627, "rev-vdW-DF2": 617, "PBEsol": 655}, "range_per_cm": [612, 640], "harmonic_with_D_per_cm": 448, "normal_intensity_km_per_mol": {"r²SCAN+rVV10": 0.4, "rev-vdW-DF2": 0.3, "PBEsol": 0.5}}, {"assignment": "wag of SH₂ on Zn", "at": "S65", "share_percent": 71, "mixed_with": "rock of SH₂ on Zn (28%)", "modes": 1, "harmonic_per_cm": {"r²SCAN+rVV10": 497, "rev-vdW-DF2": 506, "PBEsol": 535}, "harmonic_with_D_per_cm": 360, "normal_intensity_km_per_mol": {"r²SCAN+rVV10": 0.6, "rev-vdW-DF2": 0.2, "PBEsol": 0.1}}, {"assignment": "bend of SH on Si and Zn", "at": "S71", "modes": 1, "harmonic_per_cm": {"r²SCAN+rVV10": 455, "rev-vdW-DF2": 456, "PBEsol": 469}, "harmonic_with_D_per_cm": 333, "normal_intensity_km_per_mol": {"r²SCAN+rVV10": 0.3, "rev-vdW-DF2": 0.0, "PBEsol": 0.8}}, {"assignment": "Si–S stretch of SH on Si and Zn", "at": "S71", "modes": 1, "harmonic_per_cm": {"r²SCAN+rVV10": 416, "rev-vdW-DF2": 405, "PBEsol": 412}, "harmonic_with_D_per_cm": 394, "in_plane_intensity_km_per_mol": {"PBEsol": 0.4}, "bond_Å": {"r²SCAN+rVV10": 2.216, "rev-vdW-DF2": 2.228, "PBEsol": 2.216}, "force_constant_eV_per_Å2": 8.1}], "strongest_left_out_for_their_coupling": ["torsion of SH₂ on Zn"], "agreement": "rev-vdW-DF2's wavenumbers lie a mean 2.4% below r²SCAN+rVV10's, and it agrees on the order of 39 of 39 pairs of bands 20 to 200 cm⁻¹ apart. PBEsol's wavenumbers lie a mean 3.8% below r²SCAN+rVV10's, and it agrees on the order of 37 of 39 pairs of bands 20 to 200 cm⁻¹ apart.", "positions_Å": "Zn51 7.65 10.58 12.38; Zn52 7.68 5.36 12.45; Zn54 11.41 5.20 12.46; S65 7.62 11.93 14.45; H66 6.25 12.18 14.41; S67 7.37 6.66 14.44; H68 7.04 7.81 13.80; S71 11.56 6.70 14.41; H72 10.29 7.16 14.43; H74 5.98 6.39 14.61; H75 7.99 13.11 13.90; Si79 11.49 5.55 16.31; C80 9.94 4.53 16.35; H81 9.83 3.91 15.45; H82 9.96 3.87 17.22; H83 9.05 5.16 16.42; C84 13.03 4.52 16.36; H85 12.95 3.83 17.21; H86 13.92 5.13 16.50; H87 13.17 3.92 15.46; C88 11.47 6.84 17.65; H89 12.37 7.47 17.60; H90 11.45 6.36 18.63; H91 10.60 7.49 17.57"}, "difference_spectrum": {"about": "r²SCAN+rVV10's harmonic spectrum of the moving groups alone, after the step less before, for a field along the normal, with Gaussian lines 20 cm⁻¹ wide at half height. These are its largest peaks above 950 cm⁻¹ that come from the bands given, each as the km/mol of one line of the same height. A band that only shifts makes a loss beside a gain, though one of the two can be too low or too weak to be listed. Gases aren't included. Nor are any groups that were held, whose intensities can change by as much or more, as an adsorbate screens or turns them.", "peaks": [{"per_cm": 3095, "gain": 3.1, "mostly": "antisymmetric C–H stretch of CH₃ on Si"}, {"per_cm": 3012, "gain": 8.9, "mostly": "symmetric C–H stretch of CH₃ on Si"}, {"per_cm": 2604, "mostly": "S–H stretch of weakly hydrogen-bonded SH on Si and Zn"}, {"per_cm": 2500, "mostly": "less bonded S–H stretch of hydrogen-bonded SH₂ on Zn"}, {"per_cm": 2445, "mostly": "S–H stretch of weakly hydrogen-bonded SH₂ on Zn"}, {"per_cm": 2397, "mostly": "S–H stretch of weakly hydrogen-bonded SH₂ on Zn"}, {"per_cm": 2376, "mostly": "less bonded S–H stretch of hydrogen-bonded SH₂ on Zn"}, {"per_cm": 2242, "mostly": "S–H stretch of hydrogen-bonded SH₂ on Zn"}, {"per_cm": 1449, "gain": 3.7, "mostly": "antisymmetric deformation of CH₃ on Si"}, {"per_cm": 1431, "mostly": "antisymmetric deformation of CH₃ on Si"}, {"per_cm": 1267, "mostly": "umbrella of CH₃ on Si"}, {"per_cm": 1164, "mostly": "scissor of SH₂ on Zn"}], "held_groups": "By PBEsol's forces in fields of ±0.1 V/Å, and with each bond as a local mode, the held bonds' stretches' summed normal intensity goes from 76 to 58 km/mol for 6 S–H."}, "run_times": ["r²SCAN+rVV10 relaxation in VASP, after a rough warm-up in PBEsol, 2 runs (78 to 90 atoms): 2,254 to 7,086 s each on 32 vCPUs (AMD EPYC).", "r²SCAN+rVV10 force constants and dipole derivatives by finite differences in VASP, after a rough warm-up in PBEsol, 13 runs (78 to 90 atoms): 2,548 to 14,844 s each on 32 vCPUs (AMD EPYC, Intel Xeon).", "r²SCAN+rVV10 forces in two fields along the normal in VASP, after a rough warm-up in PBEsol, 2 runs (78 to 90 atoms): 1,020 to 1,436 s each on 32 vCPUs (AMD EPYC).", "rev-vdW-DF2 relaxation in VASP, after a rough warm-up in PBEsol, 2 runs (78 to 90 atoms): 2,198 to 3,950 s each on 16 vCPUs (AMD EPYC).", "rev-vdW-DF2 force constants and dipole derivatives by finite differences in VASP, after a rough warm-up in PBEsol, 10 runs (78 to 90 atoms): 1,739 to 19,479 s each on 16 vCPUs (AMD EPYC, Intel Xeon).", "rev-vdW-DF2 forces in two fields along the normal in VASP, after a rough warm-up in PBEsol, 2 runs (78 to 90 atoms): 1,551 to 1,636 s each on 16 vCPUs (AMD EPYC).", "PBEsol relaxation in VASP, after a rough warm-up in PBEsol, 2 runs (78 to 90 atoms): 2,364 to 2,726 s each on 16 vCPUs (AMD EPYC, Intel Xeon).", "PBEsol force constants and dipole derivatives by finite differences in VASP, after a rough warm-up in PBEsol, 10 runs (78 to 90 atoms): 1,743 to 16,331 s each on 16 vCPUs (AMD EPYC, Intel Xeon).", "PBEsol Born charges by perturbation theory in VASP, after a rough warm-up in PBEsol, 2 runs (78 to 90 atoms): 8,114 to 8,756 s each on 16 vCPUs (AMD EPYC).", "PBEsol forces in two fields along the normal in VASP, after a rough warm-up in PBEsol, 2 runs (78 to 90 atoms): 787 to 1,065 s each on 16 vCPUs (AMD EPYC)."]}